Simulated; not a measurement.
{"formula": "LiRhZrO4", "space_group": "Imma", "property": "effective masses", "method": {"name": "r²SCAN without spin–orbit coupling or phonons, as the bare bands' conductivity masses, averaged over each edge's carriers at 300 K", "program": "The DFT code and BoltzTraP2 26.3.1", "known_error": "We have no test on the edges of a gap that may lie between d levels, whose masses depend strongly on the functional."}, "notes": ["A carrier's mass is the harmonic mean over directions.", "The distance to the next band is the least at one k-point, among the states within 0.1 eV of the edge.", "Coordinates of k are in the reciprocal axes of the conventional cell.", "The remaining notes are on the crystal's structure and ground state.", "In our tests on compounds of Rh, Ir, Pd, Pt or Au with oxygen or a halogen, the gap in r²SCAN was typically 30 to 50% narrower than HSE06's, which may itself be too wide."], "caution": "Some of these results are doubtful; see the notes after them.", "structure": {"cell": {"a": 6.129, "b": 6.4, "c": 8.316}, "sites": [["Li", "4e", 0, 0.25, 0.6156], ["Rh", "4c", 0.25, 0.25, 0.25], ["Zr", "4a", 0, 0, 0], ["O", "8h", 0, 0.0326, 0.2524], ["O", "8i", 0.2242, 0.25, 1.0002]], "relaxed_in": "r²SCAN", "starting_structure": "a calculated one from the Alexandria database"}, "values": {"electron_mass_mₑ": 0.89, "electron_masses_by_direction_mₑ": {"along c": 0.78, "along b": 0.89, "along a": 1.0}, "electron_density_of_states_mass_mₑ": 0.86, "effective_density_of_conduction_states_at_300_K_per_cm3": 2e+19, "conduction_bottom_at": "zone-boundary point k = (0, 0, 1)", "distance_to_the_next_conduction_band_eV": 0.44, "hole_mass_mₑ": 1.9, "hole_masses_by_direction_mₑ": {"along a": 1.4, "along c": 1.7, "along b": 3.6}, "hole_density_of_states_mass_mₑ": 2.0, "effective_density_of_valence_states_at_300_K_per_cm3": 7.1e+19, "valence_top_at": "zone-boundary point k = (0, 0, 1)", "distance_to_the_next_valence_band_eV": 0.05}, "ground_state": {"method": "r²SCAN", "program": "dft", "energy_above_hull_meV_per_atom": 69, "magnetic_order": "none"}, "notes_on_the_results": {"notes": ["The gap of these bands, 1.55 eV, is well under HSE06's with spin–orbit coupling, 3.04, but HSE06 can overstate the gaps of such compounds, so either may be the nearer."]}, "run_times": {"this_property": ["r²SCAN single point with band energies (14 atoms, 4×4×4 k-mesh, bands at 64 k-points): 12 s on 4 vCPUs (Intel Xeon).", "r²SCAN single point with band energies, 4 runs (14 atoms, 4×4×4 k-mesh): from 8 s (bands at 104 k-points) to 13 s (bands at 253 k-points) on 16 vCPUs (Intel Xeon), summing to 44 s.", "BoltzTraP2, band interpolation and Boltzmann transport (14 atoms, 4 bands, 397 irreducible k-points): 6 s on 4 vCPUs (Intel Xeon).", "Together these used 13 vCPU-minutes."]}}